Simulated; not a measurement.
{"formula": "NaEuAlH6", "space_group": "F-43m", "property": "magnetic ground state among collinear orders", "method": {"name": "r²SCAN", "program": "dft", "known_error": "On compounds whose moments are Eu's in our tests, it told rightly whether a magnet has a net moment or is an antiferromagnet in 40 of 65, gave a net moment to 25 of the 51 antiferromagnets, and gave moments to all 6 that have no magnetic order. Its competing phases and elements may have used any of our builds. Put on one zero, their energies agreed within 0.13 meV per atom in nine of ten, but about one magnetic run in fifty ended in another state."}, "notes": ["The moments are spins alone, and a site's is that within a sphere whose radius is about 0.4 of its atom's shortest bond.", "r²SCAN can make the volume of a compound of divalent Eu 5% too small.", "r²SCAN puts europium's filled 4f states too high, so the real gap may be much wider than r²SCAN's."], "caution": "Some of these results are doubtful; see the notes after them.", "values": {"magnetic_order": "ferromagnetic", "kind_of_order_is_decided_in_this_method": true, "net_moment_μB_per_formula_unit": 7.0, "magnetisation_T": 0.84, "site_moments_μB": {"Eu": 6.76}, "list_of_orders": [{"order": "parallel spins", "energy_meV_per_magnetic_atom": 0}, {"order": "spins opposed in 1/4 of the Eu–Eu pairs at 5.15 Å and half at 7.29 Å", "energy_meV_per_magnetic_atom": 4.0}, {"order": "spins opposed in half of the Eu–Eu pairs at 5.15 Å and all at 7.29 Å", "energy_meV_per_magnetic_atom": 7.4}, {"order": "spins opposed in 2/3 of the Eu–Eu pairs at 5.15 Å and none at 7.29 Å", "energy_meV_per_magnetic_atom": 9.8}]}, "structure": {"cell": {"a": 7.289}, "sites": [["Na", "4a", 0, 0, 0], ["Eu", "4b", 0.5, 0.5, 0.5], ["Al", "4c", 0.25, 0.25, 0.25], ["H", "24g", 0.0125, 0.25, 0.25]], "relaxed_in": "r²SCAN", "starting_structure": "a calculated one, made by putting other elements into a structure from the Materials Project or the Crystallography Open Database and relaxing it with the learned potential PET-OMat"}, "ground_state": {"method": "r²SCAN", "program": "dft", "energy_above_hull_meV_per_atom": 10}, "notes_on_the_results": {"notes": ["By their coarse meshes of k-points, the list's energies can be several meV off.", "This is the lowest state found from five collinear starts. The list's distances and energies, per Eu, are from rougher runs with fewer k-points, on the structure relaxed from parallel spins. With the full k-points, and relaxed only where that promised a gain, the best other state of short period (spins opposed in half of the pairs at 5.15 Å and all at 7.29 Å) lies 7.3 meV per Eu higher. An order that turns over less often, as with two layers up and two down, or unevenly, as with one spin in four, lies closer to parallel spins, at +4.0 meV per Eu with the full k-points, but isn't counted as the best other state. The gap depends on the magnetic order: on the k-points of the final runs in r²SCAN, an order with opposed spins at +7.3 meV per Eu has a gap about 0.3 eV wider than the given order's. The list leaves out further states, from +9.9 up."]}}